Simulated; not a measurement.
{"formula": "Sc4GePSe2", "space_group": "P2/m", "property": "Bader charges", "method": {"name": "r²SCAN, with Bader's analysis of the density", "program": "our DFT code", "known_error": "In our tests on over 100 crystals, our DFT code's and VASP's mean charges of an element differed by 0.01 e in the median, and by about 0.3 e at most, in perchlorates, where our DFT code's match a calculation with all the electrons."}, "notes": ["A Bader charge is not an oxidation state: in a salt it's usually smaller, and in an alloy it also counts how the atoms share the space.", "Our own script averages the atoms' charges, and gives any maximum of the density on a bond between two like atoms of a non-metal or metalloid to those atoms.", "Electrons between the atoms, as in an electride, count as an atom's unless the density has a maximum there."], "structure": {"cell": {"a": 6.651, "b": 3.838, "c": 6.711, "beta": 109.22}, "sites": [["Sc", "2m", 0.2584, 0, 0.7701], ["Sc", "2n", 0.2464, 0.5, 0.234], ["Ge", "1a", 0, 0, 0], ["P", "1e", 0.5, 0.5, 0], ["Se", "1f", 0, 0.5, 0.5], ["Se", "1g", 0.5, 0, 0.5]], "relaxed_in": "r²SCAN", "starting_structure": "a calculated one from the Alexandria database"}, "values": {"mean_charges_e": {"Sc": 1.65, "Ge": -1.88, "P": -1.88, "Se": -1.42}, "mean_basin_volumes_Å3": {"Sc": 11.2, "Ge": 29.6, "P": 28.3, "Se": 29.6}}, "ground_state": {"method": "r²SCAN", "program": "our DFT code", "energy_above_hull_meV_per_atom": 0, "magnetic_order": "none"}, "run_times": {"this_property": ["Our DFT code, r²SCAN single point with Bader charges (8 atoms, 560 k-points): 13 s on 16 vCPUs (AMD EPYC)."]}}